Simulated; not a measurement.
{"formula": "RbLiZrF6", "space_group": "P-31c", "property": "band gap", "method": {"name": "HSE06, without phonons or spin–orbit coupling, but for the values that name the coupling", "program": "dft"}, "values": {"band_gap_eV": 9.37, "gap_type": "indirect, but nearly direct", "valence_top_at": "Γ", "conduction_bottom_at": "M", "least_direct_gap_eV": 9.39, "least_direct_gap_at": "M", "band_gap_with_spin_orbit_eV": 9.35}, "structure": {"cell": {"a": 5.413, "c": 12.156}, "sites": [["Rb", "2b", 0, 0, 0], ["Li", "2c", "1/3", "2/3", 0.25], ["Zr", "2d", "2/3", "1/3", 0.25], ["F", "12i", 0.0036, 0.3857, 0.6569]], "relaxed_in": "r²SCAN", "starting_structure": "a calculated one from the Alexandria database"}, "ground_state": {"method": "r²SCAN", "program": "dft", "energy_above_hull_meV_per_atom": 37, "band_gap_eV": 7.85, "magnetic_order": "none"}, "notes_on_the_results": {"notes": ["The gap with spin–orbit coupling is HSE06's, less the 0.02 eV that the coupling takes from the gap in r²SCAN on this structure."], "on_the_method": {"known_error": "In our tests on 19 halides to which it gave over 6 eV, HSE06 was 2 eV narrower than the measured gap on average."}}, "run_times": {"this_property": ["HSE06 single point with band energies (18 atoms, 32 k-points, bands at 2 k-points): 32 s on 16 vCPUs (Intel Xeon).", "r²SCAN+SOC single point with band energies (18 atoms, 48 k-points, with a search for the band edges over many further k-points): 17 s on 16 vCPUs (Intel Xeon).", "Together these used 13 vCPU-minutes.", "Of these, the runs added for a study of the band edges with spin–orbit coupling (methods run: r²SCAN+SOC) used 4.5 vCPU-minutes.", "A calculation may also rest on runs that weren't added for it."]}}